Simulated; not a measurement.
{"material": "P4₁2₁2 Ti₅Si₄(001) on Ia-3 AgSbF₆(100)", "family": "metals on semiconductors and insulators", "design": {"substrate": "AgSbF6", "film": "Ti5Si4", "fit": 1}, "method": "One abrupt interface between two stoichiometric slabs in vacuum, at 0 K, with the film strained to the substrate. Indices are on the axes of each space group's standard setting. Each crystal was relaxed beforehand in r²SCAN+rVV10 in VASP. The learned potential PET-MAD ranked its faces and endings, and with D3 chose the arrangement, and but for magnetic metals and some other magnets set the film's thinning and inner displacements and each slab's far face, which DFT holds as they are. r²SCAN+rVV10 in our DFT code (PAW, 480 eV, dipole correction) relaxed up to 6 Å on each side of the interface, and the same atoms of each slab alone, for up to three pairs of endings. The values are those of the pair with the highest work of separation less the cost of its two cuts, which is the potential's less what the bare slabs gain in DFT. Band edges are those of the unstrained bulk crystals in HSE06, plus any spin–orbit shift from r²SCAN in VASP, lined up by the atoms' potentials in each slab's middle, and followed to the interface along any field there.", "check_against_measurements": {"summary": "The barriers were compared with published measurements on 249 pairs, whatever face was measured and with a pair's two barriers related by its measured gap, and were 0.45 eV off for electrons and 0.53 for holes (root mean square), with the largest misses on wide gaps. Their differences between two substrates under one metal beat predicting none, though for electrons only narrowly without the gaps of over 5 eV, but those between two metals on one substrate didn't: they were 0.44 eV off against 0.38, though 70% of those measured at 0.2 eV or more had the right sign. The works were compared with those of 62 pairs, mostly from liquid drops on ceramics or glass and then raised by 28% (the median by which the solid metals' calculated surface energies exceed their liquids' measured surface tensions), and were 0.76 J/m² too high on average, most of all on nitrides, SiC and diamond, and their differences were worse than predicting none (1.04 against 0.54 J/m²). The dipole is unchecked. Where two metals' barriers were calculated to differ by 0.65 eV or more, the measured difference was typically a third of that, so a ranking of metals is the calculation's, and may not hold in real contacts. The 25 electron barriers that were calculated at 0.6 eV or less, with 1.5 eV or more for holes, were 0.5 eV too low on average. About a fifth of the library was added after this comparison: most of its magnets, ordered alloys and semimetals, every crystal of over 24 atoms, and those with Pr, Nd or a noble gas. Eleven electron barriers with those metals, seven of them Cr's, were then 0.77 eV off, or 0.43 without Cr on BN, which was 2.2 eV too low. Three more were stopped unfinished.", "properties": {"electron barrier": {"bar": "missed, with an error in a change of substrate of 0.63 eV, against a bar of 0.40 and 1.31 for predicting no change", "least_change_taken_as_resolved": "0.65 eV"}, "hole barrier": {"bar": "missed, with an error in a change of substrate of 0.80 eV, against a bar of 0.40 and 1.71 for predicting no change", "least_change_taken_as_resolved": "0.8 eV"}}, "failed": {"a barrier's change between two metals on one substrate": "an error of 0.44 eV, against a bar of 0.40 and 0.38 for predicting no change", "work of separation": "an error in a change of 1.04 J/m², against a bar of 0.45 and 0.54 for predicting no change"}}, "known_limit": "Against measurements of liquid metals on crystals with a gap, this method's works of separation did worse than predicting no change. They are those of ideal, clean faces, and can be many times the measured ones, above all on diamond, SiC and nitrides.", "warnings": ["Only those faces of AgSbF₆ that have small cells were tried, so it may have one of lower energy.", "Only those faces of Ti₅Si₄ that have small cells were tried, so it may have one of lower energy.", "Nothing tests how far the two crystals would react in time, or whether this interface could be grown. Other faces, endings or oxygen contents can give very different values."], "caution": "Some of these results are doubtful; see the notes after them.", "substrate": {"formula": "AgSbF6", "space_group": "Ia-3", "lattice_lengths_A": [9.587, 9.587, 9.587], "face": "(100)", "cells_in_the_ending": 1, "outer_planes_before_relaxing": "Ag₂, F₄ at 1.0 Å, F₄ at 1.3 Å, F₄ at 1.8 Å (the cut goes through a plane of Ag₄, and leaves it partly filled, with Ag₂)", "on_the_relaxed_bare_face": "each element's outermost atom lies at a depth of 0.0 Å for F, 0.0 Å for Ag and 1.4 Å for Sb", "hse06_gap_eV": 3.34, "r2scan_rvv10_gap_without_spin_orbit_coupling_eV": 2.0, "spin_orbit_coupling_included": true, "bare_ionisation_energy_eV": 8.32, "bare_electron_affinity_eV": 4.98}, "film": {"formula": "Ti5Si4", "space_group": "P4_12_12", "lattice_lengths_A": [6.679, 6.679, 12.144], "face": "(001)", "cells_in_the_ending": 1, "outer_planes_before_relaxing": "Ti, Ti at 0.4 Å, Si₂ at 0.9 Å, Ti₂ at 1.5 Å", "on_the_relaxed_bare_face": "each element's outermost atom lies at a depth of 0.0 Å for Ti and 0.4 Å for Si", "note": "The lattice lengths are the unstrained crystal's, and the bare levels the strained film's.", "bare_work_function_eV": 3.64}, "fit": "2 cells of Ti₅Si₄(001) on 1 of AgSbF₆(100), with [110] along [001], in 91.9 Å² and 200 atoms; the film is strained by +1.5% and +1.5% in the plane and −0.6% along its normal", "values": {"electron_barrier_eV": 0.04, "hole_barrier_eV": 3.3, "work_of_separation_J_per_m2": 2.85, "shortest_distance_across_A": 1.9, "interface_dipole_eV": -1.38}, "standard_errors": {"electron_barrier_eV": 0.2, "hole_barrier_eV": 0.2, "interface_dipole_eV": 0.2}, "definitions": {"electron_barrier_eV": "The substrate's conduction edge less the Fermi level.", "hole_barrier_eV": "The Fermi level less the substrate's valence edge.", "work_of_separation_J_per_m2": "The energy to part the interface into two relaxed slabs, with the film still strained.", "shortest_distance_across_A": "The shortest distance between an atom of the substrate and one of the film.", "interface_dipole_eV": "How far joining raises the film's levels against the substrate's, from where a common vacuum level puts them.", "standard_errors": "Rough allowances for tied endings, a field in a slab, charge in r²SCAN's bands or a semimetal's gap on the k-mesh. They aren't statistical, and leave out the method's own error."}, "search": ["the learned potential PET-MAD, with D3's dispersion, relaxed 96 placings of 3 pairs of endings, and has a work of separation of 3.20 J/m² for this one", "AgSbF₆ ends, before relaxing and in one cell of its face, in Ag₂, F₄ at 1.0 Å, F₄ at 1.3 Å, F₄ at 1.8 Å (the cut goes through a plane of Ag₄, and leaves it partly filled, with Ag₂)", "Ti₅Si₄ ends, before relaxing and in one cell of its face, in Ti, Ti at 0.4 Å, Si₂ at 0.9 Å, Ti₂ at 1.5 Å", "Ti₅Si₄ is chiral, and the search may have laid it in either hand"], "other_endings": ["in the same DFT with Ti₅Si₄ ending in Si, Ti at 0.4 Å, Ti at 0.8 Å, Ti at 1.2 Å (the cut goes through a plane of Si₂, and leaves it partly filled, with Si), which ranks 0.30 J/m² behind: electron barrier 0.29 eV, hole barrier 3.05 eV, dipole −1.24 eV and work of separation 2.70 J/m², with a bare work function of 4.03 eV for Ti₅Si₄ and Si–F nearest across (its joined cell's furthest atom, of F, moved 2.90 Å; less sure, for charge in r²SCAN's own bands, a rearranged joined cell and the start of a reaction or of mixing)"], "bonding": "shortest distance across 1.90 Å (Ti–F, the film's atom first); contacts within 1.17 times their covalent radii and 0.7 Å of both atoms' shortest: Ti–F 13.1 per nm² at 1.90–2.25 Å, Si–Ag 4.4 per nm² at 2.40–2.60 Å, Ti–Ag 3.3 per nm² at 2.80–2.96 Å", "structure": {"cell_A": [[9.587, 0.0, 0.0], [0.0, 9.587, 0.0], [0.0, 0.0, 44.8]], "symbols": "Ag Ag F F F F F F F F F F F F Sb Sb Sb Sb F F F F F F F F F F F F Ag Ag Ag Ag F F F F F F F F F F F F Sb Sb Sb Sb F F F F F F F F F F F F Ag Ag Ag Ag F F F F F F F F F F F F Sb Sb Sb Sb F F F F F F F F F F F F Ag Ag Ag Ag F F F F F F F F F F F F Sb Sb Sb Sb F F F F F F F F F F F F Ag Ag Ti Si Si Ti Ti Si Si Ti Ti Ti Si Si Ti Ti Si Si Ti Ti Ti Si Si Ti Ti Si Si Ti Ti Ti Si Si Ti Ti Si Si Ti Ti Ti Si Si Ti Ti Si Si Ti Ti Ti Si Si Ti Ti Si Si Ti Ti Ti Si Si Ti Ti Si Si Ti Ti Ti Si Si Ti Ti Si Si Ti Ti", "substrate_atoms": 128, "positions_from_the_learned_potential_A": [[7.29, 6.81, 7.06], [7.08, 2.76, 7.03], [8.57, 4.52, 6.99], [3.6, 0.52, 7.07], [5.8, 5.05, 6.98], [1.2, 9.05, 7.07], [0.63, 6.43, 7.47], [9.16, 1.59, 7.3], [5.22, 7.99, 7.28], [4.16, 3.14, 7.48], [1.48, 3.79, 7.8], [3.31, 5.79, 7.81], [8.22, 8.74, 7.7], [6.16, 0.84, 7.7], [0.16, 4.93, 8.49], [4.63, 4.65, 8.48], [0.11, 0.15, 8.42], [4.69, 9.43, 8.42], [8.26, 5.94, 9.19], [6.13, 3.64, 9.17], [1.5, 1.18, 9.19], [3.3, 8.4, 9.19], [9.0, 3.46, 9.46], [0.47, 8.28, 9.6], [4.33, 1.3, 9.6], [5.38, 6.12, 9.45], [1.2, 5.43, 10.0], [5.91, 8.8, 9.75], [3.61, 4.16, 10.0], [8.48, 0.79, 9.76], [2.61, 2.21, 11.05], [2.18, 7.37, 11.05], [7.02, 7.06, 11.0], [7.35, 2.51, 11.0], [3.7, 9.0, 11.9], [8.49, 5.38, 11.9], [1.09, 0.59, 11.9], [5.89, 4.21, 11.9], [5.38, 1.44, 12.25], [4.21, 6.24, 12.25], [0.59, 3.35, 12.25], [9.0, 8.15, 12.25], [6.24, 8.49, 12.76], [8.15, 1.09, 12.76], [3.35, 3.7, 12.76], [1.44, 5.89, 12.76], [4.79, 0.0, 13.34], [0.0, 0.0, 13.34], [4.79, 4.79, 13.34], [0.0, 4.79, 13.34], [3.35, 1.09, 13.93], [1.44, 8.49, 13.93], [6.24, 5.89, 13.93], [8.15, 3.7, 13.93], [4.21, 8.15, 14.44], [5.38, 3.35, 14.44], [9.0, 6.24, 14.44], [0.59, 1.44, 14.44], [5.89, 0.59, 14.79], [1.09, 4.21, 14.79], [8.49, 9.0, 14.79], [3.7, 5.38, 14.79], [7.19, 7.19, 15.74], [7.19, 2.4, 15.74], [2.4, 2.4, 15.74], [2.4, 7.19, 15.74], [8.49, 4.21, 16.7], [3.7, 0.59, 16.7], [5.89, 5.38, 16.7], [1.09, 9.0, 16.7], [0.59, 6.24, 17.05], [9.0, 1.44, 17.05], [5.38, 8.15, 17.05], [4.21, 3.35, 17.05], [1.44, 3.7, 17.55], [3.35, 5.89, 17.55], [8.15, 8.49, 17.55], [6.24, 1.09, 17.55], [0.0, 4.79, 18.14], [4.79, 4.79, 18.14], [0.0, 0.0, 18.14], [4.79, 0.0, 18.14], [8.15, 5.89, 18.73], [6.24, 3.7, 18.73], [1.44, 1.09, 18.73], [3.35, 8.49, 18.73], [9.0, 3.35, 19.23], [0.59, 8.15, 19.23], [4.21, 1.44, 19.23], [5.38, 6.24, 19.23], [1.09, 5.38, 19.58], [5.89, 9.0, 19.58], [3.7, 4.21, 19.58], [8.49, 0.59, 19.58], [2.23, 2.46, 20.4], [2.87, 6.76, 20.32], [7.82, 7.63, 20.24], [6.77, 2.13, 20.37], [3.52, 8.59, 21.78], [9.19, 6.22, 21.77], [0.76, 0.73, 21.59], [6.05, 4.0, 22.32], [5.68, 0.72, 21.97], [3.91, 5.77, 22.51], [1.62, 4.2, 21.79], [8.17, 8.9, 22.63], [5.99, 7.42, 21.66], [8.17, 1.98, 22.65], [3.64, 3.18, 23.34], [1.41, 5.97, 23.71], [5.13, 8.66, 22.87], [9.39, 0.64, 23.22], [4.84, 4.59, 23.66], [0.12, 4.76, 22.92], [3.69, 0.56, 24.62], [0.99, 8.83, 23.77], [5.95, 6.04, 24.16], [8.23, 3.0, 25.47], [3.74, 7.57, 25.31], [5.67, 3.51, 25.02], [8.61, 5.8, 24.8], [0.94, 1.95, 23.96], [5.75, 8.88, 25.83], [0.91, 4.06, 25.76], [8.54, 0.49, 25.02], [3.65, 5.09, 25.19], [3.78, 2.68, 26.6], [1.07, 7.44, 25.53], [8.51, 7.72, 37.72], [1.56, 7.74, 37.82], [1.14, 2.93, 37.42], [1.32, 5.37, 37.0], [1.35, 0.51, 36.93], [8.55, 0.16, 36.3], [3.76, 0.93, 36.23], [3.73, 7.74, 35.94], [0.6, 7.73, 35.42], [7.15, 7.73, 34.99], [7.07, 1.05, 34.67], [2.29, 0.08, 34.53], [9.49, 0.48, 33.95], [9.52, 5.31, 33.89], [0.31, 2.92, 33.38], [9.0, 7.72, 33.17], [2.25, 7.71, 32.81], [7.08, 9.38, 32.43], [2.25, 1.49, 32.04], [9.01, 1.46, 31.67], [0.31, 6.26, 31.48], [9.52, 3.87, 30.96], [9.48, 8.71, 30.88], [2.29, 9.08, 30.37], [7.06, 8.17, 30.17], [7.14, 1.46, 29.91], [0.62, 1.46, 29.39], [3.77, 1.33, 29.06], [3.81, 8.21, 28.63], [8.54, 9.12, 28.51], [1.39, 8.66, 28.02], [1.32, 3.78, 27.72], [1.02, 6.25, 27.61], [1.74, 1.29, 27.06], [8.43, 1.58, 26.88], [3.79, 9.32, 26.29], [3.71, 2.92, 37.72], [6.35, 2.95, 37.82], [5.93, 7.73, 37.42], [6.12, 0.58, 37.0], [6.15, 5.3, 36.93], [3.76, 4.95, 36.3], [8.56, 5.72, 36.23], [8.52, 2.95, 35.94], [5.4, 2.94, 35.42], [2.36, 2.94, 34.99], [2.27, 5.84, 34.67], [7.08, 4.87, 34.53], [4.7, 5.28, 33.95], [4.73, 0.52, 33.89], [5.1, 7.71, 33.38], [4.21, 2.93, 33.17], [7.04, 2.92, 32.81], [2.28, 4.58, 32.43], [7.05, 6.28, 32.04], [4.21, 6.25, 31.67], [5.1, 1.46, 31.49], [4.73, 8.65, 30.97], [4.68, 3.9, 30.88], [7.07, 4.29, 30.34], [2.27, 3.34, 30.15], [2.35, 6.27, 29.89], [5.4, 6.24, 29.4], [8.52, 6.21, 29.05], [8.58, 3.42, 28.64], [3.75, 4.38, 28.56], [6.16, 3.88, 27.91], [6.16, 8.6, 27.74], [5.93, 1.47, 27.56], [6.65, 6.17, 27.18], [3.6, 6.36, 26.91], [8.65, 4.72, 26.38]], "relaxed_positions_A": [[7.29, 6.81, 7.06], [7.08, 2.76, 7.03], [8.57, 4.52, 6.99], [3.6, 0.52, 7.07], [5.8, 5.05, 6.98], [1.2, 9.05, 7.07], [0.63, 6.43, 7.47], [9.16, 1.59, 7.3], [5.22, 7.99, 7.28], [4.16, 3.14, 7.48], [1.48, 3.79, 7.8], [3.31, 5.79, 7.81], [8.22, 8.74, 7.7], [6.16, 0.84, 7.7], [0.16, 4.93, 8.49], [4.63, 4.65, 8.48], [0.11, 0.15, 8.42], [4.69, 9.43, 8.42], [8.26, 5.94, 9.19], [6.13, 3.64, 9.17], [1.5, 1.18, 9.19], [3.3, 8.4, 9.19], [9.0, 3.46, 9.46], [0.47, 8.28, 9.6], [4.33, 1.3, 9.6], [5.38, 6.12, 9.45], [1.2, 5.43, 10.0], [5.91, 8.8, 9.75], [3.61, 4.16, 10.0], [8.48, 0.79, 9.76], [2.61, 2.21, 11.05], [2.18, 7.37, 11.05], [7.02, 7.06, 11.0], [7.35, 2.51, 11.0], [3.7, 9.0, 11.9], [8.49, 5.38, 11.9], [1.09, 0.59, 11.9], [5.89, 4.21, 11.9], [5.38, 1.44, 12.25], [4.21, 6.24, 12.25], [0.59, 3.35, 12.25], [9.0, 8.15, 12.25], [6.24, 8.49, 12.76], [8.15, 1.09, 12.76], [3.35, 3.7, 12.76], [1.44, 5.89, 12.76], [4.79, 0.0, 13.34], [0.0, 0.0, 13.34], [4.79, 4.79, 13.34], [0.0, 4.79, 13.34], [3.35, 1.09, 13.93], [1.44, 8.49, 13.93], [6.24, 5.89, 13.93], [8.15, 3.7, 13.93], [4.21, 8.15, 14.44], [5.38, 3.35, 14.44], [9.0, 6.24, 14.44], [0.59, 1.44, 14.44], [5.89, 0.59, 14.79], [1.09, 4.21, 14.79], [8.49, 9.0, 14.79], [3.7, 5.38, 14.79], [7.19, 7.19, 15.74], [7.19, 2.4, 15.74], [2.4, 2.4, 15.74], [2.4, 7.19, 15.74], [8.49, 4.21, 16.7], [3.7, 0.59, 16.7], [5.89, 5.38, 16.7], [1.09, 9.0, 16.7], [0.59, 6.24, 17.05], [9.0, 1.44, 17.05], [5.38, 8.15, 17.05], [4.21, 3.35, 17.05], [1.44, 3.7, 17.55], [3.35, 5.89, 17.55], [8.15, 8.49, 17.55], [6.24, 1.09, 17.55], [0.0, 4.79, 18.14], [4.79, 4.79, 18.14], [0.0, 0.0, 18.14], [4.79, 0.0, 18.14], [8.15, 5.89, 18.73], [6.24, 3.7, 18.73], [1.44, 1.09, 18.73], [3.35, 8.49, 18.73], [9.0, 3.35, 19.23], [0.59, 8.15, 19.23], [4.21, 1.44, 19.23], [5.38, 6.24, 19.23], [1.09, 5.38, 19.58], [5.89, 9.0, 19.58], [3.7, 4.21, 19.58], [8.49, 0.59, 19.58], [2.36, 2.36, 20.59], [2.82, 6.78, 20.44], [7.8, 7.61, 20.32], [6.76, 2.14, 20.46], [3.48, 8.6, 21.9], [9.11, 6.16, 21.78], [0.73, 0.72, 21.57], [5.92, 4.01, 22.07], [5.58, 0.72, 21.98], [3.86, 5.79, 22.45], [1.55, 4.2, 21.7], [8.15, 8.92, 22.6], [5.9, 7.47, 21.61], [8.16, 1.96, 22.62], [3.54, 3.18, 23.09], [1.42, 5.95, 23.65], [5.12, 8.67, 22.94], [9.39, 0.64, 23.22], [4.79, 4.52, 23.51], [0.11, 4.73, 22.95], [3.79, 0.47, 24.49], [0.96, 8.82, 23.75], [5.96, 5.9, 24.02], [8.2, 3.01, 25.47], [3.69, 7.54, 25.33], [5.62, 3.3, 24.69], [8.64, 5.76, 24.69], [0.94, 1.96, 23.91], [5.74, 8.75, 25.84], [0.85, 4.02, 25.8], [8.54, 0.5, 24.99], [3.7, 5.01, 25.1], [3.86, 2.69, 26.59], [0.99, 7.4, 25.55], [8.55, 7.72, 37.74], [1.6, 7.74, 37.84], [1.19, 2.93, 37.44], [1.37, 5.37, 37.02], [1.4, 0.5, 36.96], [8.6, 0.16, 36.32], [3.81, 0.92, 36.25], [3.77, 7.74, 35.97], [0.65, 7.73, 35.45], [7.2, 7.73, 35.01], [7.11, 1.04, 34.69], [2.33, 0.08, 34.55], [9.54, 0.48, 33.97], [9.57, 5.31, 33.92], [0.35, 2.92, 33.41], [9.05, 7.72, 33.19], [2.29, 7.71, 32.84], [7.12, 9.38, 32.45], [2.3, 1.48, 32.07], [9.06, 1.46, 31.69], [0.35, 6.26, 31.51], [9.56, 3.86, 30.98], [9.51, 8.7, 30.9], [2.33, 9.07, 30.4], [7.1, 8.17, 30.18], [7.17, 1.46, 29.92], [0.65, 1.46, 29.38], [3.79, 1.35, 29.07], [3.82, 8.23, 28.64], [8.55, 9.15, 28.53], [1.39, 8.65, 28.03], [1.37, 3.76, 27.74], [1.07, 6.22, 27.64], [1.81, 1.26, 27.06], [8.37, 1.64, 26.87], [3.82, 9.34, 26.25], [3.76, 2.92, 37.74], [6.4, 2.95, 37.84], [5.98, 7.73, 37.44], [6.16, 0.58, 37.02], [6.19, 5.3, 36.96], [3.81, 4.95, 36.32], [8.6, 5.72, 36.25], [8.57, 2.95, 35.97], [5.44, 2.94, 35.45], [2.41, 2.94, 35.01], [2.32, 5.84, 34.69], [7.13, 4.87, 34.55], [4.75, 5.27, 33.97], [4.77, 0.52, 33.92], [5.14, 7.71, 33.41], [4.25, 2.92, 33.19], [7.09, 2.92, 32.84], [2.33, 4.58, 32.45], [7.09, 6.28, 32.07], [4.27, 6.25, 31.7], [5.13, 1.45, 31.51], [4.77, 8.65, 30.98], [4.72, 3.89, 30.9], [7.12, 4.28, 30.41], [2.31, 3.35, 30.17], [2.39, 6.28, 29.91], [5.43, 6.25, 29.4], [8.55, 6.21, 29.07], [8.6, 3.44, 28.66], [3.75, 4.37, 28.57], [6.17, 3.84, 28.04], [6.2, 8.58, 27.75], [5.92, 1.45, 27.56], [6.67, 6.09, 27.19], [3.55, 6.35, 26.9], [8.61, 4.75, 26.36]], "largest_force_eV_per_A": 0.059}, "notes_on_the_results": {"warnings": ["AgSbF₆'s bare levels, and so the dipole, are those of its partly filled plane, and may be far from a real surface's. So may the line-up, where the crystals hardly bond.", "The Fermi level has reached r²SCAN's own conduction band, whose carriers hold it back, so the barriers are less sure. The edges are read just behind the relaxed atoms.", "The joined cell has rearranged, moving an atom of F in AgSbF₆ by 2.1 Å, and another search could end elsewhere.", "The crystals have begun to react or mix, and the values include that. These atoms have lost at least half of their shortest bonds to their own crystal, and are bonded to the other: 4 F of AgSbF₆ (from Sb to Ti).", "AgSbF₆ relaxed to a volume 6% under that of the measured structure from which it started."]}, "run_times": ["structure search with the learned potential PET-MAD and D3 (200 atoms): 912 s on 16 vCPUs (Intel Xeon).", "r²SCAN+rVV10 potentials and edges of a bulk crystal in our DFT code (32 atoms): 9 s on 16 vCPUs (AMD EPYC).", "HSE06 band edges of a bulk crystal in our DFT code (32 atoms): 10 s on 60 vCPUs (AMD EPYC).", "r²SCAN+rVV10 relaxation of a slab in our DFT code, 5 runs (72 to 200 atoms): 101 to 1,764 s each on 16 vCPUs (Intel Xeon).", "r²SCAN+rVV10 single point of a slab in our DFT code, 2 runs (200 atoms): 332 to 691 s each on 60 vCPUs (Intel Xeon).", "r²SCAN+rVV10 single point of a slab in our DFT code, 3 runs (72 to 128 atoms): 92 to 220 s each on 16 vCPUs (Intel Xeon)."]}